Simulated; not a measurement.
{"formula": "La12Co6Au", "space_group": "Im-3", "property": "orbital make-up of the electronic states", "method": {"name": "r²SCAN, with Löwdin's projections of the states", "program": "our DFT code", "known_error": "In our tests on 61 crystals, our DFT code and VASP agreed within 0.05 eV on a centre and 1 point on a share nine times in ten, but another choice of orbitals often changes a share by 10 to 60% of itself, and typically moves a centre by 0.1 eV, or by 0.3 for an early metal's d and 0.7 for a metal's p."}, "notes": ["Our DFT code projects the states on free atoms' orbitals, made orthogonal by Löwdin's method, and our own script averages over energy, so counts and shares are approximate.", "A shell's centre is the mean energy of the middle 80% of its filled states, over all its element's atoms, and its marks are the means around their 10% and 90% points. Its count includes its share of the bonds, so a formally empty shell has one too.", "Energies are from the Fermi level, and states are counted down to −12 eV, or −17 for La 5d. A shell may have gaps between its marks, so its centre is a mean and needn't be a level. Weight in a distant band can pull a mark far out, and the centre too.", "Densities of states are of both spins, and are converged to about 5%, except beside narrow peaks and in dips. Those at the Fermi level are averaged over about 0.1 eV, so beside a steep edge they take in its tail.", "The rest of the states lies in shells that aren't named, such as most elements' outer s, or in no orbital, as between the atoms. Most metals' empty p shells aren't projected on, so their neighbours' counts and shares take in part of that weight.", "The d shell of La is wide enough to take in part of the neighbours' states, so its weight in the filled states and at the Fermi level can be too high.", "The f shell of La is empty in the free atom, so its count is mixed in from other states, and its weight in the filled states and at the Fermi level depends much on the projection.", "These states are calculated without spin–orbit coupling, which would split Au 5d.", "The remaining notes are on the crystal's structure and ground state.", "r²SCAN puts the magnetic metals Cr, Fe and Co too low in energy beside many of their compounds, so one that has been made can seem unstable, most of all where that element is among its competing phases.", "r²SCAN can give a metal moments that are too large, or that the real one lacks, and can choose the wrong order."], "caution": "The crystal's structure or ground state is in some doubt; see the notes after the results.", "values": {"filled_shells": {"La 5d": {"electrons_per_atom": 2.3, "centre_eV": -1.5, "lower_mark_eV": -3.2, "upper_mark_eV": -0.3}, "La 4f": {"electrons_per_atom": 0.2, "centre_eV": -1.21, "lower_mark_eV": -2.6, "upper_mark_eV": -0.2}, "Co 3d": {"electrons_per_atom": 7.9, "centre_eV": -1.72, "lower_mark_eV": -2.8, "upper_mark_eV": -0.7}, "Au 5d": {"electrons_per_atom": 9.7, "centre_eV": -4.21, "lower_mark_eV": -4.3, "upper_mark_eV": -4.1}}, "states_at_the_fermi_level_per_eV_per_atom": 0.89, "mean_states_per_eV_per_atom_in_ranges_from_the_fermi_level": {"−1.5 to 0 eV": 1.37, "−0.3 to 0 eV": 0.9, "0 to 0.3 eV": 0.81, "0 to 1.5 eV": 1.29}, "shares_at_the_fermi_level_percent": {"La 5d": 54, "Co 3d": 23, "La 4f": 6, "the rest": 17}, "states_at_the_fermi_level_per_eV_per_atom_of_its_element": {"La 5d": 0.77, "La 4f": 0.083, "Co 3d": 0.66, "Au 5d": 0.046}}, "structure": {"cell": {"a": 10.1}, "sites": [["La", "24g", 0, 0.1913, 0.3077], ["Co", "12e", 0.1128, 0, 0.5], ["Au", "2a", 0, 0, 0]], "relaxed_in": "r²SCAN", "starting_structure": "a calculated one from the Alexandria database"}, "ground_state": {"method": "r²SCAN", "program": "our DFT code", "energy_above_hull_meV_per_atom": 80, "magnetic_order": "ferrimagnetic", "kind_of_order_is_decided_in_this_method": false}, "notes_on_the_results": {"notes": ["Within 1.5 eV of the Fermi level the density of states, per eV and atom and averaged over about 0.1 eV, is highest (1.93) at −1.45 eV. It stays above half of that from −2.78 to −0.38 eV, which reaches beyond those 1.5 eV. Within 1.5 eV of the Fermi level it is lowest (0.79) at +0.15 eV.", "The remaining notes are on the crystal's structure and ground state.", "The magnetic order is undecided, since the lowest states are too close to rank with confidence.", "A non-collinear magnetic order, of which none was calculated, is likely to be lower."]}, "run_times": {"this_property": ["Our DFT code, r²SCAN single point with density of states (19 atoms, 5×5×5 k-mesh, 9×9×9 k-mesh for the density of states, spin-polarised): 4.4 min on 16 vCPUs (AMD EPYC)."]}}